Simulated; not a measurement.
{"film": "amorphous In–Ga–Zn oxide (In:Ga:Zn = 5:1:6)", "defect": "one H in an oxygen vacancy", "method": "Plane-wave PAW DFT in VASP 6.6.1, with the potentials In_d, Ga_d_GW, Zn, O and H, at 450 eV, in a periodic amorphous cell of about 72 metal atoms, made self-consistent at the one k-point (¼, ¼, ¼). Each run begins with a rough one in PBEsol, which in a charged cell gives a BRMIX warning, as it starts from neutral atoms. Every run is a single point at a structure that r²SCAN relaxed in our DFT code, in a cell that a learned potential had quenched. A defect's structure is a minimum from a search about one site. It needn't be the lowest there, nor its charge the stable one. The cell has one defect for about 100 O, and a uniform background cancels any charge. Its O are matched to the perfect film's by the least movement, which also names any vacant site, and a distance from the defect is from the nearest of that site and its H. r²SCAN and LAK are meta-GGAs, and HSE06 is a screened hybrid. A shift is a core electron's binding energy, as XPS sees it, less its element's mean in the perfect cell. An initial-state shift has no hole, and is that of the depth of r²SCAN's 1s level, for the metals too. A shift with the hole comes from the cost in total energy of taking an electron from one atom's O 1s, In 3d, Ga 2p or Zn 2p shell and out of the cell, while the valence electrons relax, without spin, and the atoms and the other core electrons are held. That cost less the 1s level's depth is set against its mean over eight O, or two atoms of that metal, drawn at random from the perfect cell, and the difference is added to the initial-state shift. A defect's cell is aligned with the perfect one on the levels of the half of the atoms that lie furthest from the defect. The atoms described are any hydroxyl's O, the nearest metal to any H on metal and, where electrons are trapped, the nearby metal or pair of metals whose spheres gain most s electrons in r²SCAN. Beside an H, those must also match the metals that hold the electrons in our DFT code. If that leaves no O or no metal, the most changed one is added, which is that within 4 Å whose 1s level the defect moves most, up or down. In, Ga and Zn count as bonded to O within 2.65, 2.35 and 2.5 Å, and to H within 2.45, 2.2 and 2.25, and H to O within 1.3.", "film's_making": "The film is modelled by 7 cubic, periodic and stoichiometric cells of 162 atoms, with no surface and no hydrogen of their own. A learned potential cooled each from a melt, at 10 K/ps from 1,900 to 700 K, at no pressure. 1 more of this film's cells was dropped for beginning to crystallise. r²SCAN relaxed the cells to zero pressure, though a cube keeps a shear stress of about 1 GPa, and aged them: it put a vacancy (neutral, and +2) or a proton at each O, or a hydride beside each metal atom, relaxed, undid that and relaxed again, and kept any form that was over 0.04 eV lower with no O–O or metal–metal bond. A wider search can still find lower ones. A sputtered or ALD film isn't made so, and its structure may differ.", "known_errors": "An initial-state shift can have the wrong sign beside a defect: in our first 450 or so defects, r²SCAN's hole added 0.4 to 1.0 eV at a hydroxyl, and took 0.3 to 1.0 eV from a metal with trapped electrons, 0.2 ± 0.1 from a hydride's metal and 0.1 ± 0.2 from an O beside a vacancy. Beside a charged defect that was alone, with no free carriers, the shifts would be roughly 0.2 eV higher for each positive charge and lower for each negative one, which can be 100% of them, and that isn't added. The few drawn atoms leave the zero of the shifts with a hole unsure by about 0.04 eV, or 8% of a shift of 0.5 eV. In five defects' cells, a cutoff of 600 eV or four k-points moved r²SCAN's shifts by at most 0.01 eV, or 2% of their mean size. Between gases, such shifts were within about 5% of those of PySCF with all electrons, though each metal had only two or three gases. No larger cell was tried, and no second code has repeated a film.", "lab_check": "Against hydroxyls' measured O 1s shifts in eight crystalline hydroxides and oxyhydroxides, r²SCAN's were 14% (0.16 eV) off on average, mostly too small, which passes our bar of 25%. LAK's and HSE06's were 12% off. In amorphous InGaZnO₄, ZnGa₂O₄ and ZnAl₂O₄, seven separations of O 1s from a metal's line, less the same in that metal's own oxide, were 92% (0.23 eV) off in r²SCAN, which misses that bar, though the sources themselves scatter by 0.1 to 0.3 eV. The shifts of metal–metal bonds in GaSe and InSe had the right sign and were 33% too small, but are too few for a test. No shift at a vacancy or a hydride was checked.", "series": "XPS shifts: single H atoms in oxygen vacancies in amorphous In–Ga–Zn oxide (In:Ga:Zn = 5:1:6)", "cell": {"name": "cell 7, site 121", "atoms_with_no_defect": "In30 Ga6 Zn36 O90", "side_Å": 12.73, "film's_density_g/cm³": 6.14}, "charge": "−1", "hydrogen_is": "H on metal", "metals_about_the_vacant_site_in_the_perfect_film": "In2Ga", "atoms_within_4_Å_of_the_defect_or_described_below,_by_their_numbers_in_this_cell,_xyz_in_Å": "the vacant site: 0.86 -0.42 1.47; H 161: 0.00 0.00 0.00; Ga 32: 1.80 -0.03 0.25; In 9: 1.29 0.27 2.96; In 1: -1.32 -1.08 0.79; O 113: -0.03 -2.57 -0.17; O 119: 1.90 1.74 -0.34; O 95: -2.10 -0.20 -1.61; O 82: 2.04 -0.94 -1.44; O 75: -1.89 0.71 1.81; O 156: -1.15 -2.11 2.71; O 83: 3.14 -0.69 3.43; O 135: 3.84 -0.31 0.66; O 120: 0.92 2.38 2.83; Zn 68: 0.37 -2.36 -2.07; In 13: 0.40 2.91 -1.24; O 103: 0.43 1.55 -2.82; Zn 63: 3.83 -1.81 1.99; Zn 56: -2.20 2.35 0.85; O 79: 0.78 -0.59 4.91; O 142: -1.73 2.91 -1.01; In 18: -1.01 0.28 -3.40; O 136: 3.14 -3.09 0.55; Zn 64: -0.91 -1.39 4.52; In 4: 2.39 0.87 -2.66; In 17: 1.22 -4.02 0.59; Zn 61: -3.11 1.51 -1.52; O 108: -2.78 -2.60 0.17; Zn 43: 4.42 1.12 1.80; Zn 62: -2.97 -1.95 -1.68", "about_this_form": ["A wider search in r²SCAN has since found a lower form at this site and charge.", "In r²SCAN this form's highest filled level lies over the conduction edge or within 0.3 eV of it, so in a larger cell the band may take its electrons.", "The perfect film here is a lower form of the cell, to which the search for this defect led, though the drawn atoms are the first form's.", "Its H is bonded as at charge +1, and metals nearby trap the two further electrons. Except in Ga-rich films with no In, such forms nearly always lie over their site's form at +1 in HSE06, even with the Fermi level at the conduction edge."], "atoms": [{"line": "O 1s of atom 135", "is": "the most changed O within 4 Å", "neighbours_(and_how_many_O_each_metal_has)": "Zn at 1.92 Å (4 O), Zn at 1.96 Å (4 O), Zn at 2.01 Å (4 O), Ga at 2.10 Å (3 O)", "from_the_defect_Å": 3.09, "in_the_perfect_film": "Zn at 1.92 Å (4 O), Ga at 1.92 Å (4 O), Zn at 1.99 Å (4 O), Zn at 2.03 Å (4 O)", "moved_from_there_Å": 0.02, "initial-state_shift_in_r²SCAN_eV": 0.26, "of_which_the_change_from_the_perfect_film_eV": -0.39, "shift_with_the_hole_eV": {"r²SCAN": 0.18, "LAK": 0.11, "HSE06": 0.11}}, {"line": "Ga 2p of atom 32", "is": "a metal with a share of the trapped electrons", "neighbours": "O at 1.87, 1.93 and 2.10 Å; H at 1.82 Å; nearest metal In at 2.77 Å", "from_the_defect_Å": 1.59, "in_the_perfect_film": "O at 1.82, 1.85, 1.87 and 1.92 Å; nearest metal In at 3.03 Å", "moved_from_there_Å": 0.27, "s_electrons_gained_in_r²SCAN": 0.05, "initial-state_shift_in_r²SCAN_eV": 0.29, "of_which_the_change_from_the_perfect_film_eV": 0.23, "shift_with_the_hole_eV": {"r²SCAN": -0.48, "LAK": -0.54, "HSE06": -0.51}}, {"line": "In 3d of atom 9", "is": "a metal with a share of the trapped electrons", "neighbours": "O at 2.14, 2.15 and 2.20 Å; nearest metal Ga at 2.77 Å", "from_the_defect_Å": 1.7, "in_the_perfect_film": "O at 2.05, 2.09, 2.13, 2.14 and 2.48 Å; nearest metal Zn at 3.02 Å", "moved_from_there_Å": 0.45, "s_electrons_gained_in_r²SCAN": 0.17, "initial-state_shift_in_r²SCAN_eV": 0.25, "of_which_the_change_from_the_perfect_film_eV": -0.09, "shift_with_the_hole_eV": {"r²SCAN": -0.39, "LAK": -0.41, "HSE06": -0.44}}], "other_atoms_within_4_Å": {"columns": "the atom (and its neighbours), its distance from the defect in Å, its initial-state shift in r²SCAN, and the change in that from the perfect film, in eV", "rows": ["In 1 (4 O and 1 H, was 5 O) 1.88 0.15 0.11", "O 113 (In3Zn) 2.58 -0.12 -0.10", "O 119 (In3Ga) 2.61 -0.34 -0.03", "O 95 (InZn2) 2.65 -0.02 -0.18", "O 82 (In2GaZn) 2.67 -0.04 -0.14", "O 75 (In2Zn) 2.71 -0.29 -0.08", "O 156 (InGaZn) 2.90 -0.14 0.10", "O 83 (InZn3) 3.01 -0.38 -0.27", "O 120 (In2Zn) 3.12 0.06 -0.33", "Zn 68 (5 O) 3.16 0.23 0.07", "In 13 (6 O) 3.19 -0.28 -0.04", "O 103 (In3) 3.25 -0.38 -0.06", "Zn 63 (4 O) 3.32 -0.07 -0.12", "Zn 56 (4 O) 3.32 0.17 0.02", "O 79 (InZn3) 3.45 0.14 -0.16", "O 142 (In2Zn2) 3.54 0.24 -0.01", "In 18 (5 O) 3.56 -0.07 -0.01", "O 136 (In2Zn2) 3.63 0.31 -0.04", "Zn 64 (4 O) 3.65 -0.15 0.02", "In 4 (6 O) 3.68 0.02 -0.11", "In 17 (5 O) 3.72 0.12 0.04", "Zn 61 (4 O) 3.77 0.27 -0.05", "O 108 (In3Zn) 3.81 0.18 0.03", "Zn 43 (4 O) 3.89 -0.14 -0.10", "Zn 62 (4 O) 3.93 0.02 -0.26"]}, "initial-state_shifts_in_r²SCAN_of_the_cell's_89_O": {"mean_change_from_the_perfect_film_of_the_14_within_4_Å_eV": -0.12, "greatest_eV": {"here": 0.8, "at_the_same_sites_in_the_perfect_film": 0.83}, "number_over_+0.8_eV": {"here": 0, "at_the_same_sites_in_the_perfect_film": 1}}, "rough_addition_to_the_shifts_beside_the_defect_if_it_were_alone,_with_no_background_or_free_carriers,_as_a_point_charge_in_the_film's_calculated_static_permittivity_eV": -0.19, "mean_seconds_for_one_hole_on_16_vCPUs,_with_the_last_two_starting_from_r²SCAN's_orbitals": {"the start in PBEsol": 234, "r²SCAN": 399, "LAK": 546, "HSE06": 2552}, "run_times": ["r²SCAN ground state, with core levels and field gradients, in VASP, 2 runs (162 atoms): 640 to 1,005 s each on 16 vCPUs (AMD EPYC).", "single points with a core hole in r²SCAN, then LAK, then HSE06, in VASP, 3 runs (162 atoms): 2,464 to 5,629 s each on 16 vCPUs (AMD EPYC, Intel Xeon).", "LAK ground state, with core levels and field gradients, in VASP (162 atoms): 436 s on 16 vCPUs (AMD EPYC).", "HSE06 ground state, with core levels and field gradients, in VASP (162 atoms): 1,882 s on 16 vCPUs (Intel Xeon)."]}